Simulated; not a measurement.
{"formula": "MgHgSn2P4", "space_group": "I-4", "property": "point defect", "of": {"defect": "Mg on Hg's site"}, "method": {"name": "HSE06 supercell at one k-point, with the atoms held where r²SCAN+rVV10 left them after a search in PBEsol, and corrected for its size", "program": "VASP 6.6.1, with our DFT code for the band gap and the permittivities, and pydefect 0.10.1 for the correction"}, "notes": ["Charges from +2 to −2 were calculated, in a supercell of 48 atoms whose images lie 10.9 Å apart. There, at one mean-value k-point, away from Γ, VASP relaxed 14 defect structures with PBEsol, and then, with r²SCAN+rVV10, the best at each charge that the defect held. A relaxation stops, often at its first step in the second functional, once it is predicted to gain under 4 meV more in the first or 8 meV in the second, and that gain is counted. One that runs out of steps may have up to 50 meV left. The size correction (after Kumagai and Oba) uses a static permittivity of 13.6 to 13.9 by axis.", "An electron that might trap itself beside it wasn't sought. Only the nearest neighbours are listed, so longer bonds may be left out.", "The remaining notes are on the crystal's structure and ground state.", "Without spin–orbit coupling, a narrow gap in r²SCAN+rVV10 of a compound of Sb, Te, Hg or Tl can be too wide as well as too narrow."], "structure": {"cell": {"a": 5.889, "c": 11.505}, "sites": [["Mg", "2a", 0, 0, 0], ["Hg", "2c", 0, 0.5, 0.25], ["Sn", "2b", 0, 0, 0.5], ["Sn", "2d", 0, 0.5, 0.75], ["P", "8g", 0.2457, 0.2527, 0.6237]], "relaxed_in": "r²SCAN+rVV10", "starting_structure": "a calculated one from the Open Quantum Materials Database"}, "values": {"host_band_gap_eV": 1.35, "stable_charges": [0], "transition_levels": []}, "ground_state": {"method": "r²SCAN+rVV10", "program": "our DFT code", "energy_above_hull_meV_per_atom": 43, "magnetic_order": "none"}, "notes_on_the_results": {"notes": ["VASP then ran HSE06 on one of the defect's structures and on the perfect cell, with the atoms held. Those are the states that were stable in r²SCAN or might become so, and the hybrid hasn't tested any other charge. The valence-band top is the perfect cell's highest level, moved by r²SCAN's step from its k-point to the true top, and the gap of 1.3 eV is HSE06's by our DFT code. These values leave out spin–orbit coupling, which narrows the ground state's gap by 0.02 eV.", "The defect is neutral at every Fermi level, with no level found in the gap. No positive state was found to be stable in the gap. No negative state was found to be stable in the gap.", "Counting from the valence-band top, the study from r²SCAN+rVV10's energies, in the same gap, has no level in the gap.", "At a charge of 0, it has 4 P at 2.55 Å, where Hg had 4 P at 2.56 Å."], "on_the_method": {"known_error": "This sort of defect wasn't checked systematically, but donors' levels deeper than 0.1 eV were 0.3 eV from measured ones on average, and anion vacancies' 0.5 eV."}}, "run_times": {"this_property": ["Our DFT code, r²SCAN single point, 2 runs (8 atoms): 6 s (4×4×4 k-mesh) and 10 s (200 k-points) on 4 vCPUs (AMD EPYC).", "Our DFT code, r²SCAN single point with band energies, 2 runs (8 atoms, 4×4×4 k-mesh): 6 s (bands at 18 k-points) and 11 s (bands at 62 k-points) on 4 vCPUs (AMD EPYC).", "Our DFT code, HSE06 single point with band energies (8 atoms, 75 k-points, bands at 2 k-points): 27 s on 16 vCPUs (AMD EPYC 9R45).", "Our DFT code, r²SCAN single point with band energies (8 atoms, 5×5×5 k-mesh, bands at 4 k-points): 28 s on 4 vCPUs (AMD EPYC 7R43).", "Our DFT code, r²SCAN DFPT Γ-point phonons, permittivity and Born charges with their ground state (8 atoms, 128 k-points, 9×9×9 k-mesh for the density and further k-points of its own for the field's response): 85 s on 16 vCPUs (Intel Xeon).", "pydefect, finite-size charge corrections, 12 runs: 2 to 3 s each on 4 vCPUs (AMD EPYC), summing to 25 s.", "Its runs, timed or not, include those on the perfect crystal, and the semilocal search for the defect's structures."]}}